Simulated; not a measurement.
{"material": "amorphous Ge₂₄Se₅₅Te₂₁", "nominal_atomic_percent": {"Ge": 24.0, "Se": 55.0, "Te": 21.0}, "how_its_cells_were_made": "A learned potential (a NEP) cooled 6 melts of about 100 atoms (starting temperature 1200 K) at 0.7 K/ps, under 0.3 GPa, and another, PET-MAD, annealed them. VASP, in r²SCAN+rVV10 without spin, then relaxed each glass's atoms and volume at 0 K. The melts were cooled under a load, which was chosen to bring six trial glasses near their measured densities. So fast a quench leaves more disorder than a real glass has, and the composition may really crystallise or unmix.", "cell": "Number 5 of 6. One cell's values scatter about the glass's.", "atoms_in_the_cell": {"Ge": 24, "Se": 55, "Te": 21}, "structure": {"method": "A learned potential's quench, last relaxed in r²SCAN+rVV10 by our DFT code.", "cubic_cell_side_angstrom": 14.611, "positions_angstrom": {"Ge": [[13.8, 11.31, 7.0], [5.67, 10.23, 8.74], [3.16, 0.04, 12.4], [1.48, 4.58, 8.12], [1.91, 0.8, 0.96], [14.35, 2.44, 2.26], [12.36, 10.99, 10.37], [7.09, 0.49, 7.65], [11.24, 8.57, 6.32], [11.17, 6.87, 3.6], [8.06, 13.64, 0.35], [7.06, 7.63, 13.55], [11.81, 3.49, 4.6], [4.67, 1.29, 5.1], [4.39, 11.5, 11.34], [10.71, 1.84, 6.97], [5.22, 1.87, 0.14], [10.88, 14.2, 10.2], [1.54, 2.13, 9.82], [13.94, 8.15, 1.18], [5.53, 3.65, 3.26], [11.27, 12.68, 13.41], [6.7, 8.64, 1.83], [3.63, 7.22, 7.95]], "Se": [[13.97, 5.43, 8.72], [1.32, 8.97, 4.66], [14.23, 2.29, 11.21], [0.48, 9.31, 6.9], [10.71, 7.26, 12.9], [7.75, 10.31, 7.63], [5.6, 6.04, 12.51], [14.15, 3.76, 4.22], [14.03, 12.32, 9.21], [4.91, 1.38, 7.45], [1.23, 14.13, 13.69], [12.54, 10.78, 12.74], [10.6, 4.66, 2.94], [7.96, 10.55, 2.58], [3.45, 3.18, 4.36], [2.18, 6.08, 6.41], [8.77, 7.96, 11.86], [12.26, 14.45, 12.13], [5.33, 5.64, 7.59], [4.97, 13.15, 12.94], [14.58, 13.03, 5.56], [9.84, 0.01, 1.57], [8.05, 6.87, 0.95], [4.17, 0.31, 1.56], [4.66, 12.37, 9.09], [11.18, 1.2, 4.7], [1.1, 2.3, 7.48], [6.69, 1.66, 3.87], [8.44, 2.41, 7.3], [11.59, 10.93, 6.18], [5.33, 4.08, 0.95], [10.22, 11.91, 9.85], [2.91, 4.07, 9.98], [9.08, 0.96, 10.83], [3.79, 13.67, 4.63], [14.15, 7.77, 13.4], [6.78, 5.47, 4.12], [2.28, 10.8, 12.14], [4.14, 9.37, 7.1], [7.9, 13.74, 5.85], [7.42, 1.23, 14.21], [0.48, 0.24, 2.76], [12.02, 0.3, 8.21], [5.79, 9.59, 11.03], [7.24, 4.39, 12.55], [12.48, 2.26, 0.81], [11.59, 8.17, 1.65], [3.91, 2.24, 12.79], [8.91, 12.28, 13.2], [5.65, 9.38, 14.39], [1.54, 3.15, 0.86], [2.63, 7.43, 10.1], [12.87, 7.14, 5.24], [11.42, 4.12, 6.82], [2.48, 14.56, 10.13]], "Te": [[13.08, 8.57, 9.65], [8.02, 4.14, 10.02], [10.3, 4.78, 13.64], [2.3, 13.23, 6.65], [1.59, 9.79, 9.91], [3.31, 10.32, 3.81], [2.18, 11.49, 1.46], [5.25, 7.52, 3.76], [14.23, 10.68, 1.85], [6.42, 11.71, 5.92], [7.12, 14.12, 10.06], [2.96, 7.45, 0.76], [6.32, 12.36, 1.86], [9.19, 8.03, 4.83], [10.64, 7.72, 8.68], [12.99, 4.6, 14.43], [13.82, 4.8, 11.23], [11.74, 12.94, 1.34], [7.34, 6.5, 8.88], [0.95, 6.54, 2.43], [1.65, 6.3, 13.25]]}}, "density": {"method": "The volume that VASP's r²SCAN+rVV10 gave after the learned potential's quench.", "known_error": "It was about 4% under the measured density in 32 chalcogenide glasses and films.", "g_per_cm3": 4.67}, "thermal_conductivity": {"method": "Calculated by the harmonic theory of Allen and Feldman, in r²SCAN+rVV10 without spin, by our plane-wave PAW DFT code. That relaxed the cell's atoms again at its volume, to 0.003 eV/Å, and found its force constants by perturbation theory, at 300 eV and Γ. They were interpolated to 4×4×4 wavevectors, with the long-ranged forces of the Born charges. A mode's diffusivity sums its couplings to the others by the heat flux, and we gave that sum's delta function a Gaussian's standard deviation of 0.35 meV, which is four spacings of the lower half of the modes. The modes have Bose–Einstein statistics, and the structure is frozen at every temperature. Anharmonicity, the long free paths of sound waves, any electrons' heat and a film's interfaces are left out.", "known_error": "It usually reads low, and it failed its check on changes. For about 35 chalcogenide glasses and films at room temperature, it gave a median of about 0.75 of the measured value, and 0.6 to 1.15 for eight in ten. Most bulk selenides read about 0.7, as did Ge₂Sb₂Te₅, the best-measured film, while one laboratory's films and two Te-rich glasses mostly read high. It followed the changes among bulk Ge–Ga–Se glasses, but among like tellurides it did worse than assuming none. Other temperatures are unchecked, and many such glasses soften or crystallise below 600 K.", "at_300_k_w_per_m_k": 0.135, "along_x_y_and_z_at_300_k_w_per_m_k": [0.123, 0.14, 0.142], "by_temperature_w_per_m_k": {"100 K": 0.122, "150 K": 0.129, "200 K": 0.133, "250 K": 0.134, "300 K": 0.135, "400 K": 0.136, "500 K": 0.137, "600 K": 0.137}}, "dielectric_response": {"method": "Perturbation theory in r²SCAN+rVV10 by our DFT code, on one shifted k-point, with the ions' part from the harmonic modes at Γ. One soft mode can dominate that part in a cell.", "known_error": "These weren't checked against measurements, and defect levels in a quenched cell's gap can inflate them. In 99 chalcogenide cells the electronic constant was a median 6% above that of a method in VASP, and the static one 9%. In this cell, the program warned that the k-points may be too few for this response.", "electronic_dielectric_constant": 8.4, "static_dielectric_constant": 11.5, "mean_born_charges_e": {"Ge": 2.44, "Se": -1.17, "Te": 0.28}}, "run_times": ["r²SCAN+rVV10 relaxation, perturbation theory with a field and Allen–Feldman sums in our DFT code (100 atoms): 1,062 s on 16 vCPUs (AMD EPYC)."]}